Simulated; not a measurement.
{"formula": "Ba2LuRuO6", "space_group": "Fm-3m", "property": "band gap and magnetic moments under pressure", "method": {"name": "r²SCAN, from cells of slightly less and more volume with the shape and atoms relaxed, at 0 K", "program": "dft", "known_error": "In our tests of r²SCAN on nine mostly stiff crystals without moments, the gap's dE/d ln V was on average 1.0 eV from the measured one and its dE/dP 7 meV per GPa, though a soft crystal's error per GPa can be many times that, and those tests say nothing of a magnet's slopes."}, "notes": ["The remaining notes are on the crystal's structure and ground state.", "r²SCAN can choose the wrong magnetic order, or give one to a crystal that really has none."], "caution": "The crystal's structure or ground state is in some doubt; see the notes after the results.", "structure": {"cell": {"a": 8.281}, "sites": [["Ba", "8c", 0.25, 0.25, 0.25], ["Lu", "4a", 0, 0, 0], ["Ru", "4b", 0.5, 0.5, 0.5], ["O", "24e", 0.2633, 0, 0]], "relaxed_in": "r²SCAN", "starting_structure": "a measured one from the Crystallography Open Database"}, "values": {"gap_slope_with_pressure_meV_per_GPa": -9.7, "gap_slope_with_log_volume_eV": 1.49, "least_direct_gap_slope_with_log_volume_eV": 1.52, "log_moment_slope_with_log_volume": 0.17, "hydrostatic_bulk_modulus_GPa": 154}, "ground_state": {"method": "r²SCAN", "program": "dft", "energy_above_hull_meV_per_atom": 0, "band_gap_eV": 0.91, "magnetic_order": "antiferromagnetic"}, "notes_on_the_results": {"notes": ["With 2% less and more volume (steps of 0.02 in ln V), and the shape and atoms relaxed, in the same magnetic order, the pressure changes by +3.22 and −2.94 GPa, which is a bulk modulus of 154 GPa.", "The r²SCAN gap changes by −31 meV when squeezed and by +29 meV when stretched, so dE/d ln V is 1.49 eV and dE/dP is −9.7 meV per GPa.", "The least direct gap changes by −32 meV when squeezed and by +29 meV when stretched, so its dE/d ln V is 1.52 eV and its dE/dP is −9.9 meV per GPa.", "The integral of the spin density's size, which is 0.30 μB per atom, changes by −0.35% when squeezed and by +0.34% when stretched, so d ln m/d ln V is 0.17.", "The remaining notes are on the crystal's structure and ground state.", "Without a U, the gap in r²SCAN of a compound with moments on an open d shell can be several times too narrow.", "The ground state leaves out spin–orbit coupling, which is strong on Ru, and can change or remove the moments, and with them the order and any gap."]}, "run_times": {"this_property": ["r²SCAN relaxation in a fixed cell, 5 runs (20 atoms, 150 k-points, spin-polarised): from 16 s (1 step) to 20 s (3 steps) on 16 vCPUs (AMD EPYC), summing to 89 s.", "r²SCAN single point with band energies, 3 runs (20 atoms, 150 k-points, bands at 17 k-points, spin-polarised): 14 to 16 s each on 16 vCPUs (AMD EPYC), summing to 44 s.", "Together these used 35 vCPU-minutes."]}}